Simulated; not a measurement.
{"formula": "Ag3PSe4", "space_group": "P-43n", "property": "refractive index and optical absorption", "method": {"name": "r²SCAN by independent particles, moved to HSE06's gap, without excitons, local fields, phonons or spin–orbit coupling", "program": "dft", "known_error": "In our tests on 54 crystals with direct gaps over 1.2 eV, it missed the refractive index measured below the gap by 3% on average, while Abbe numbers were about a quarter too high, and absorption near the edge was often only half the measured."}, "notes": ["The onsets share the error of HSE06's gap. In our tests on 80 compounds of Cu or Ag, HSE06 missed the measured gap by 0.35 eV on average, and was usually too narrow.", "The remaining notes are on the crystal's structure and ground state.", "r²SCAN puts Cu's and Ag's filled d levels too high, so such a compound's gap is typically 0.6 to 1.1 eV too narrow, and can close."], "caution": "Some of these results are doubtful; see the notes after them.", "values": {"refractive_index_at_long_wavelengths": 2.81, "electronic_permittivity": 7.88, "refractive_index_at_589_nm": 3.25, "abbe_number": null, "onset_of_direct_absorption_at_1_per_μm_eV": 1.92, "onset_above_band_gap_eV": 0.98, "onset_of_direct_absorption_at_10_per_μm_eV": 2.71, "direct_absorption_at_589_nm_per_μm": 2.0, "efficiency_of_an_ideal_solar_cell_0.5_μm_thick_by_direct_absorption_percent": 16.7}, "structure": {"cell": {"a": 7.259}, "sites": [["Ag", "6c", 0.25, 0.5, 0], ["P", "2a", 0, 0, 0], ["Se", "8e", 0.1773, 0.1773, 0.1773]], "relaxed_in": "r²SCAN", "starting_structure": "a calculated one from the Open Quantum Materials Database"}, "ground_state": {"method": "r²SCAN", "program": "dft", "energy_above_hull_meV_per_atom": 31, "magnetic_order": "none"}, "notes_on_the_results": {"notes": ["Every transition is moved up by 0.54 eV, which makes the least direct gap 0.95 eV, as in HSE06. That is also its band gap.", "The transition across r²SCAN's least direct gap, at Γ, is weak: its Kane energy 2|p|²/m is 0.34 eV, as a mean over polarisations. That is summed over the 3 transitions within about 0.03 eV of the lowest. The first transition at that point whose mean Kane energy is 1 eV or more lies 1.82 eV higher.", "Direct absorption that is under 1 per μm, but can still matter in a thick piece, begins at the least direct gap of 0.95 eV.", "Up to 8 eV, the mean ε₂, smoothed, has peaks of 9.5 at 3.4 eV and 11 at 5.1 eV.", "Light of 589 nm lies above the direct gap, so the index there is the real part of a complex one, which we haven't tested and which can change fast with the wavelength. The index rises by 0.3262 from 656 to 486 nm, for an Abbe number of 6.9, which doesn't count, since the crystal absorbs at or near those wavelengths.", "Sunlight (AM1.5G) offers 51.1 mA/cm² above the band gap of 0.95 eV, of which a film 500 nm thick on a mirror, with no reflection at its front, absorbs 28.2. With only the radiative loss of a perfect absorber with that gap, a film's efficiency would be 16.7%. That is as uncertain as the absorption near the edge.", "The shift exceeds the gap that it corrects, so the strength of the absorption near the edge is uncertain.", "The remaining notes are on the crystal's structure and ground state.", "Another structure of this formula, one from the Materials Project in space group Pmn2_1, lies 28 meV per atom below the crystal."]}, "run_times": {"this_property": ["HSE06 single point with band energies (16 atoms, 54 k-points, bands at 2 k-points): 54 s on 16 vCPUs (AMD EPYC).", "HSE06 single point (16 atoms, 54 k-points): 67 s on 16 vCPUs (AMD EPYC).", "r²SCAN single point with independent-particle optics, 2 runs (16 atoms, 5×5×5 k-mesh): 25 s (1 k-point for the optics, 21 empty bands) and 6.6 min (71 empty bands) on 4 vCPUs (AMD EPYC).", "Together these used 60 vCPU-minutes."]}}